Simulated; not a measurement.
{"series": "Sb on In's site in different crystals", "what_changes": "the host, in order of its band gap", "about": "These values are gathered from the members' own records, and the series may have further members that aren't given here. A pair of members is compared in the methods that have both. The methods disagree on it if two put it in opposite orders, each by more than any stated margin, and it's otherwise too close to tell if one is within that margin. Signs are counted likewise. A percentage is null where the mean size is within the margin. Agreement between methods doesn't show that they're right.", "quantities": [{"quantity": "the donor level, at which it stops being positive, in eV below the conduction-band bottom", "methods_and_checks": ["Each member is one guest atom in a supercell at one k-point, corrected for the cell's size, and usually by a larger cell in r²SCAN, which in narrow gaps has four. With VASP its structures were searched for in PBEsol and relaxed in r²SCAN, with rVV10 where that is named. The hybrids HSE06 and DD-RSH-CAM, in our DFT code, start mainly from those and from each other's, and r²SCAN's levels are set against HSE06's band edges, so the three aren't independent. Spin–orbit coupling is left out. Where an element has several sites, members may be on different ones. A value that isn't settled is left out, and the members' own records have further doubts. On 104 measured levels r²SCAN was 14% of the gap off on average, which passed our mark. It missed on 3d metals on a site and in Ge. On 105 measured levels HSE06 was 13% of the gap off on average, which passed our mark. It missed on 3d metals on a site, on interstitials and in Ge. On 98 measured levels DD-RSH-CAM was 16% of the gap off on average, which passed our mark. It missed on 3d metals on a site, on interstitials, in Ge, on single acceptors, on interstitial hydrogen and on 3d metals. The tests of the method as it's run here weren't blind: the calculation, and our rules for which values count, were refined after results on those cases had been seen, though nothing was fitted to them. In earlier blind tests against measurement, all three passed our mark on hydrogen and missed it on single donors, and r²SCAN passed it on 3d metals and missed it on single acceptors. A level in the gap is never negative, so the tally of signs says nothing here."], "members": [{"member": "InN (P6_3mc)", "note": "A hydrogen-like model gives it in each method.", "r²SCAN": 0.01, "HSE06": 0.0, "DD-RSH-CAM": 0.0}, {"member": "InAs (F-43m)", "note": "None is counted, though there may be one, in r²SCAN+rVV10. It isn't settled in HSE06 and DD-RSH-CAM."}, {"member": "In3AlAs4 (P-43m)", "note": "It isn't settled in HSE06.", "r²SCAN+rVV10": 0.04, "DD-RSH-CAM": 0.04}, {"member": "InP (F-43m)", "r²SCAN+rVV10": 0.27, "HSE06": 0.22, "DD-RSH-CAM": 0.21}, {"member": "In2O3 (Ia-3)", "note": "A hydrogen-like model gives it in each method.", "r²SCAN": 0.03, "HSE06": 0.03, "DD-RSH-CAM": 0.03}, {"member": "ZnInGaO4 (R3m)", "note": "None is counted, though there may be one, in r²SCAN. It isn't settled in HSE06 and DD-RSH-CAM."}, {"member": "InAlP2 (P-4m2)", "r²SCAN": 0.93, "HSE06": 0.91, "DD-RSH-CAM": 0.92}, {"member": "InAl3P4 (P-43m)", "r²SCAN": 0.75, "HSE06": 0.74, "DD-RSH-CAM": 0.76}, {"member": "InAl7N8 (Cm)", "r²SCAN": 1.14, "HSE06": 1.31, "DD-RSH-CAM": 1.4}], "agreement": {"margin": 0.05, "all methods": {"on_each_member's_sign": {"agree": 4, "disagree": 0, "too_close_to_tell": 3}, "on_each_pair's_order": {"agree": 15, "disagree": 0, "too_close_to_tell": 1}}, "HSE06 against DD-RSH-CAM": {"on_each_member's_sign": {"agree": 4, "disagree": 0, "too_close_to_tell": 2}, "on_each_pair's_order": {"agree": 14, "disagree": 0, "too_close_to_tell": 1}, "mean_difference": -0.0183, "mean_absolute_difference_as_percent_of_the_mean_size": 3.9, "mean_absolute_difference_in_changes_between_members_as_percent_of_their_mean_size": 5.6}, "r²SCAN against DD-RSH-CAM": {"on_each_member's_sign": {"agree": 3, "disagree": 0, "too_close_to_tell": 2}, "on_each_pair's_order": {"agree": 9, "disagree": 0, "too_close_to_tell": 1}, "mean_difference": -0.05, "mean_absolute_difference_as_percent_of_the_mean_size": 9.3, "mean_absolute_difference_in_changes_between_members_as_percent_of_their_mean_size": 15.2}, "r²SCAN+rVV10 against DD-RSH-CAM": {"on_each_member's_sign": {"agree": 1, "disagree": 0, "too_close_to_tell": 1}, "on_each_pair's_order": {"agree": 1, "disagree": 0}, "mean_difference": 0.03, "mean_absolute_difference_as_percent_of_the_mean_size": 24.0, "mean_absolute_difference_in_changes_between_members_as_percent_of_their_mean_size": 35.3}}}, {"quantity": "the acceptor level, at which it turns negative, in eV above the valence-band top", "methods_and_checks": ["Each member is one guest atom in a supercell at one k-point, corrected for the cell's size, and usually by a larger cell in r²SCAN, which in narrow gaps has four. With VASP its structures were searched for in PBEsol and relaxed in r²SCAN, with rVV10 where that is named. The hybrids HSE06 and DD-RSH-CAM, in our DFT code, start mainly from those and from each other's, and r²SCAN's levels are set against HSE06's band edges, so the three aren't independent. Spin–orbit coupling is left out. Where an element has several sites, members may be on different ones. A value that isn't settled is left out, and the members' own records have further doubts. On 104 measured levels r²SCAN was 14% of the gap off on average, which passed our mark. It missed on 3d metals on a site and in Ge. On 105 measured levels HSE06 was 13% of the gap off on average, which passed our mark. It missed on 3d metals on a site, on interstitials and in Ge. On 98 measured levels DD-RSH-CAM was 16% of the gap off on average, which passed our mark. It missed on 3d metals on a site, on interstitials, in Ge, on single acceptors, on interstitial hydrogen and on 3d metals. The tests of the method as it's run here weren't blind: the calculation, and our rules for which values count, were refined after results on those cases had been seen, though nothing was fitted to them. In earlier blind tests against measurement, all three passed our mark on hydrogen and missed it on single donors, and r²SCAN passed it on 3d metals and missed it on single acceptors. A level in the gap is never negative, so the tally of signs says nothing here."], "members": [{"member": "InN (P6_3mc)", "note": "None is counted, though there may be one, in each method."}, {"member": "InAs (F-43m)", "note": "None is counted, though there may be one, in r²SCAN+rVV10. It isn't settled in HSE06 and DD-RSH-CAM."}, {"member": "In3AlAs4 (P-43m)", "note": "None was found in r²SCAN+rVV10 and DD-RSH-CAM. None is counted, though there may be one, in HSE06."}, {"member": "InP (F-43m)", "note": "None was found in each method."}, {"member": "In2O3 (Ia-3)", "note": "None is counted, though there may be one, in each method."}, {"member": "ZnInGaO4 (R3m)", "note": "None is counted, though there may be one, in r²SCAN. It isn't settled in HSE06 and DD-RSH-CAM."}, {"member": "InAlP2 (P-4m2)", "r²SCAN": 2.15, "HSE06": 2.11, "DD-RSH-CAM": 2.16}, {"member": "InAl3P4 (P-43m)", "r²SCAN": 2.4, "HSE06": 2.32, "DD-RSH-CAM": 2.39}, {"member": "InAl7N8 (Cm)", "note": "None was found in r²SCAN and HSE06.", "DD-RSH-CAM": 5.12}], "agreement": {"margin": 0.05, "all methods": {"on_each_member's_sign": {"agree": 2, "disagree": 0}, "on_each_pair's_order": {"agree": 1, "disagree": 0}}, "r²SCAN against DD-RSH-CAM": {"on_each_member's_sign": {"agree": 2, "disagree": 0}, "on_each_pair's_order": {"agree": 1, "disagree": 0}, "mean_difference": 0.0, "mean_absolute_difference_as_percent_of_the_mean_size": 0.4, "mean_absolute_difference_in_changes_between_members_as_percent_of_their_mean_size": 8.7}, "HSE06 against DD-RSH-CAM": {"on_each_member's_sign": {"agree": 2, "disagree": 0}, "on_each_pair's_order": {"agree": 1, "disagree": 0}, "mean_difference": -0.06, "mean_absolute_difference_as_percent_of_the_mean_size": 2.6, "mean_absolute_difference_in_changes_between_members_as_percent_of_their_mean_size": 8.7}}}, {"quantity": "formation energy from the elements at 0 K, with the Fermi level in mid-gap, in eV", "methods_and_checks": ["The guest comes from its element at 0 K, and any atom that it replaces returns to its own, so no compound limits their chemical potentials. The Fermi level is in the middle of HSE06's gap, and each method has its own lowest charge there. The elements have r²SCAN's structures and magnetic orders in each method, but for weak moments and moves worth under 0.05 eV, and any change that r²SCAN found in a larger supercell is added in each. Unless it's noted otherwise, the r²SCAN and rev-vdW-DF2 values are VASP's, shifted by our DFT code's difference from it on single points in r²SCAN. The HSE06 value comes from the same code and supercells as its levels, with no dispersion forces. The rev-vdW-DF2 value comes from single points in VASP on r²SCAN's structures and spins, at each charge within 0.5 eV of the lowest in r²SCAN. HSE06's and rev-vdW-DF2's formation energies haven't been checked against measurements."], "members": [{"member": "InN (P6_3mc)", "r²SCAN": -0.94, "HSE06": -1.02, "rev-vdW-DF2": -0.94}, {"member": "InAs (F-43m)", "r²SCAN+rVV10": 1.32, "rev-vdW-DF2": 1.01}, {"member": "In3AlAs4 (P-43m)", "r²SCAN+rVV10": 1.68, "HSE06": 1.55, "rev-vdW-DF2": 1.38}, {"member": "InP (F-43m)", "note": "The charge in mid-gap is +2 in r²SCAN+rVV10, +2 in HSE06, +1 in rev-vdW-DF2.", "r²SCAN+rVV10": 2.01, "HSE06": 1.91, "rev-vdW-DF2": 1.75}, {"member": "In2O3 (Ia-3)", "r²SCAN": -1.33, "HSE06": -1.45, "rev-vdW-DF2": -1.38}, {"member": "ZnInGaO4 (R3m)", "r²SCAN": -0.39, "HSE06": -0.63, "rev-vdW-DF2": -0.53}, {"member": "InAlP2 (P-4m2)", "r²SCAN": 2.36, "HSE06": 2.35, "rev-vdW-DF2": 2.05}, {"member": "InAl3P4 (P-43m)", "note": "The charge in mid-gap is +1 in r²SCAN, +2 in HSE06, +1 in rev-vdW-DF2.", "r²SCAN": 2.26, "HSE06": 2.2, "rev-vdW-DF2": 1.96}, {"member": "InAl7N8 (Cm)", "r²SCAN": 1.74, "HSE06": 1.7, "rev-vdW-DF2": 1.7}], "agreement": {"margin": 0.1, "all methods": {"on_each_member's_sign": {"agree": 9, "disagree": 0}, "on_each_pair's_order": {"agree": 28, "disagree": 0, "too_close_to_tell": 2}}, "HSE06 against rev-vdW-DF2": {"on_each_member's_sign": {"agree": 8, "disagree": 0}, "on_each_pair's_order": {"agree": 26, "disagree": 0, "too_close_to_tell": 2}, "mean_difference": 0.0775, "mean_absolute_difference_as_percent_of_the_mean_size": 9.6, "mean_absolute_difference_in_changes_between_members_as_percent_of_their_mean_size": 11.6}, "r²SCAN against rev-vdW-DF2": {"on_each_member's_sign": {"agree": 6, "disagree": 0}, "on_each_pair's_order": {"agree": 14, "disagree": 0, "too_close_to_tell": 1}, "mean_difference": 0.14, "mean_absolute_difference_as_percent_of_the_mean_size": 9.8, "mean_absolute_difference_in_changes_between_members_as_percent_of_their_mean_size": 8.6}, "r²SCAN+rVV10 against rev-vdW-DF2": {"on_each_member's_sign": {"agree": 3, "disagree": 0}, "on_each_pair's_order": {"agree": 3, "disagree": 0}, "mean_difference": 0.29, "mean_absolute_difference_as_percent_of_the_mean_size": 21.0, "mean_absolute_difference_in_changes_between_members_as_percent_of_their_mean_size": 6.8}}}]}